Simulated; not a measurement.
{"film": "amorphous Ga–Zn oxide (Ga:Zn = 1:5)", "defect": "one added H", "method": "Plane-wave PAW DFT in VASP 6.6.1, with the potentials In_d, Ga_d_GW, Zn, O and H, at 450 eV, in a periodic amorphous cell of about 72 metal atoms, made self-consistent at the one k-point (¼, ¼, ¼). Each run begins with a rough one in PBEsol, which in a charged cell gives a BRMIX warning, as it starts from neutral atoms. Every run is a single point at a structure that r²SCAN relaxed in our DFT code, in a cell that a learned potential had quenched. A defect's structure is a minimum from a search about one site. It needn't be the lowest there, nor its charge the stable one. The cell has one defect for about 100 O, and a uniform background cancels any charge. Its O are matched to the perfect film's by the least movement, which also names any vacant site, and a distance from the defect is from the nearest of that site and its H. r²SCAN and LAK are meta-GGAs, and HSE06 is a screened hybrid. A shift is a core electron's binding energy, as XPS sees it, less its element's mean in the perfect cell. An initial-state shift has no hole, and is that of the depth of r²SCAN's 1s level, for the metals too. A shift with the hole comes from the cost in total energy of taking an electron from one atom's O 1s, In 3d, Ga 2p or Zn 2p shell and out of the cell, while the valence electrons relax, without spin, and the atoms and the other core electrons are held. That cost less the 1s level's depth is set against its mean over eight O, or two atoms of that metal, drawn at random from the perfect cell, and the difference is added to the initial-state shift. A defect's cell is aligned with the perfect one on the levels of the half of the atoms that lie furthest from the defect. The atoms described are any hydroxyl's O, the nearest metal to any H on metal and, where electrons are trapped, the nearby metal or pair of metals whose spheres gain most s electrons in r²SCAN. Beside an H, those must also match the metals that hold the electrons in our DFT code. If that leaves no O or no metal, the most changed one is added, which is that within 4 Å whose 1s level the defect moves most, up or down. In, Ga and Zn count as bonded to O within 2.65, 2.35 and 2.5 Å, and to H within 2.45, 2.2 and 2.25, and H to O within 1.3.", "film's_making": "The film is modelled by 7 cubic, periodic and stoichiometric cells of 150 atoms, with no surface and no hydrogen of their own. A learned potential cooled each from a melt, at 30 K/ps from 1,900 to 700 K, at no pressure. Most compositions were cooled more slowly, but those like this one then tend to crystallise. 1 more of this film's cells was dropped for beginning to crystallise. r²SCAN relaxed the cells to zero pressure, though a cube keeps a shear stress of about 1 GPa, and aged them: it put a vacancy (neutral, and +2) or a proton at each O, or a hydride beside each metal atom, relaxed, undid that and relaxed again, and kept any form that was over 0.04 eV lower with no O–O or metal–metal bond. A wider search can still find lower ones. A sputtered or ALD film isn't made so, and its structure may differ.", "known_errors": "An initial-state shift can have the wrong sign beside a defect: in our first 450 or so defects, r²SCAN's hole added 0.4 to 1.0 eV at a hydroxyl, and took 0.3 to 1.0 eV from a metal with trapped electrons, 0.2 ± 0.1 from a hydride's metal and 0.1 ± 0.2 from an O beside a vacancy. Beside a charged defect that was alone, with no free carriers, the shifts would be roughly 0.2 eV higher for each positive charge and lower for each negative one, which can be 100% of them, and that isn't added. The few drawn atoms leave the zero of the shifts with a hole unsure by about 0.04 eV, or 8% of a shift of 0.5 eV. In five defects' cells, a cutoff of 600 eV or four k-points moved r²SCAN's shifts by at most 0.01 eV, or 2% of their mean size. Between gases, such shifts were within about 5% of those of PySCF with all electrons, though each metal had only two or three gases. No larger cell was tried, and no second code has repeated a film.", "lab_check": "Against hydroxyls' measured O 1s shifts in eight crystalline hydroxides and oxyhydroxides, r²SCAN's were 14% (0.16 eV) off on average, mostly too small, which passes our bar of 25%. LAK's and HSE06's were 12% off. In amorphous InGaZnO₄, ZnGa₂O₄ and ZnAl₂O₄, seven separations of O 1s from a metal's line, less the same in that metal's own oxide, were 92% (0.23 eV) off in r²SCAN, which misses that bar, though the sources themselves scatter by 0.1 to 0.3 eV. The shifts of metal–metal bonds in GaSe and InSe had the right sign and were 33% too small, but are too few for a test. No shift at a vacancy or a hydride was checked.", "series": "XPS shifts: added H atoms in amorphous Ga–Zn oxide (Ga:Zn = 1:5)", "cell": {"name": "cell 5, site 117", "atoms_with_no_defect": "Ga12 Zn60 O78", "side_Å": 12.34, "film's_density_g/cm³": 5.27}, "charge": "+1", "hydrogen_is": "a hydroxyl", "atoms_within_4_Å_of_the_defect_or_described_below,_by_their_numbers_in_this_cell,_xyz_in_Å": "H 150: 0.00 0.00 0.00; O 141: -0.67 -0.26 -0.65; O 107: 1.67 0.93 0.17; Zn 67: 1.43 0.50 -1.67; Zn 30: -2.19 0.68 0.19; O 104: -1.03 1.41 1.60; Zn 56: -0.21 -2.08 -1.30; Zn 60: 2.12 -0.55 1.35; Zn 66: 0.46 2.40 0.80; O 72: 1.70 -1.64 -1.77; O 123: 0.77 -0.82 2.76; Zn 23: -1.08 -0.07 2.86; O 117: 0.38 -3.15 0.30; Zn 19: 0.10 -2.59 2.09; O 91: 0.44 0.99 -3.19; O 109: -1.87 -1.84 2.36; O 149: -3.47 -0.83 0.08; Zn 58: -2.63 -2.53 0.61; O 94: -1.99 -2.78 -1.44; Zn 35: -1.30 0.39 -3.47; Zn 44: 2.27 -3.03 -0.45; O 81: -3.15 2.25 -0.30; O 138: 3.02 -2.24 1.11; Zn 24: 3.34 1.86 0.86", "atoms": [{"line": "O 1s of atom 141", "is": "a hydroxyl's O", "neighbours_(and_how_many_O_each_metal_has)": "Zn at 1.97 Å (4 O), Zn at 1.98 Å (4 O), Zn at 2.46 Å (5 O); H at 0.971 Å", "from_the_defect_Å": 0.97, "in_the_perfect_film": "Zn at 1.91 Å (4 O), Zn at 1.92 Å (4 O), Zn at 2.06 Å (4 O), Zn at 2.08 Å (5 O)", "moved_from_there_Å": 0.54, "initial-state_shift_in_r²SCAN_eV": 0.47, "of_which_the_change_from_the_perfect_film_eV": 1.04, "shift_with_the_hole_eV": {"r²SCAN": 1.13, "LAK": 1.28, "HSE06": 1.14}}, {"line": "Zn 2p of atom 67", "is": "the most changed metal within 4 Å", "neighbours": "O at 1.87, 1.91, 2.07, 2.15 and 2.46 Å; nearest metal Ga at 2.72 Å", "from_the_defect_Å": 2.26, "in_the_perfect_film": "O at 1.91, 1.93, 2.08, 2.16 and 2.27 Å; nearest metal Ga at 2.79 Å", "moved_from_there_Å": 0.2, "initial-state_shift_in_r²SCAN_eV": 0.05, "of_which_the_change_from_the_perfect_film_eV": 0.44, "shift_with_the_hole_eV": {"r²SCAN": 0.1, "LAK": 0.11, "HSE06": 0.11}}], "other_atoms_within_4_Å": {"columns": "the atom (and its neighbours), its distance from the defect in Å, its initial-state shift in r²SCAN, and the change in that from the perfect film, in eV", "rows": ["O 107 (Zn4) 1.92 0.37 0.29", "Zn 30 (4 O) 2.30 -0.05 0.27", "O 104 (Zn4) 2.37 -0.01 0.10", "Zn 56 (4 O) 2.46 0.28 0.24", "Zn 60 (4 O) 2.57 0.37 0.09", "Zn 66 (4 O) 2.57 0.28 0.13", "O 72 (GaZn3) 2.95 0.33 0.30", "O 123 (GaZn3) 2.98 0.68 0.04", "Zn 23 (4 O) 3.06 0.38 0.07", "O 117 (Zn4) 3.19 0.17 -0.07", "Zn 19 (4 O) 3.33 0.40 -0.01", "O 91 (Zn3) 3.37 -0.17 0.31", "O 109 (GaZn3) 3.53 0.81 0.00", "O 149 (GaZn3) 3.56 0.39 0.07", "Zn 58 (4 O) 3.70 0.53 -0.03", "O 94 (Zn4) 3.71 0.13 0.10", "Zn 35 (4 O) 3.73 0.07 0.40", "Zn 44 (4 O) 3.82 -0.20 0.07", "O 81 (GaZn2) 3.88 -0.17 0.16", "O 138 (GaZn2) 3.92 -0.20 0.05", "Zn 24 (4 O) 3.92 0.19 0.15"]}, "initial-state_shifts_in_r²SCAN_of_the_cell's_77_O_other_than_a_hydroxyl's": {"mean_change_from_the_perfect_film_of_the_11_within_4_Å_eV": 0.12, "greatest_eV": {"here": 0.87, "at_the_same_sites_in_the_perfect_film": 0.86}, "number_over_+0.8_eV": {"here": 2, "at_the_same_sites_in_the_perfect_film": 2}}, "rough_addition_to_the_shifts_beside_the_defect_if_it_were_alone,_with_no_background_or_free_carriers,_as_a_point_charge_in_the_film's_calculated_static_permittivity_eV": 0.24, "mean_seconds_for_one_hole_on_16_vCPUs,_with_the_last_two_starting_from_r²SCAN's_orbitals": {"the start in PBEsol": 148, "r²SCAN": 168, "LAK": 184, "HSE06": 1702}, "run_times": ["r²SCAN ground state, with core levels and field gradients, in VASP, 2 runs (150 to 151 atoms): 395 to 434 s each on 16 vCPUs (AMD EPYC).", "single points with a core hole in r²SCAN, then LAK, then HSE06, in VASP, 2 runs (151 atoms): 2,048 to 2,357 s each on 16 vCPUs (AMD EPYC, Intel Xeon).", "LAK ground state, with core levels and field gradients, in VASP (151 atoms): 291 s on 16 vCPUs (Intel Xeon).", "HSE06 ground state, with core levels and field gradients, in VASP (151 atoms): 2,915 s on 16 vCPUs (AMD EPYC)."]}